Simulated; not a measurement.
{"formula": "Zn4SeS3", "space_group": "R3m", "property": "point defect", "of": {"defect": "N on S's site", "site": ["S", "3a", 0, 0, 0.558]}, "method": {"name": "HSE06 supercell at one k-point, with the atoms held where r²SCAN left them after a search in PBEsol, and corrected for its size", "program": "VASP 6.6.1, with our DFT code for the band gap and the permittivities, and pydefect 0.10.1 for the correction", "known_error": "Only two deep acceptors' levels were checked, which were 0.06 and 0.13 eV deeper than measured."}, "notes": ["Only the nearest neighbours are listed, so longer bonds may be left out.", "The remaining notes are on the crystal's structure and ground state.", "The gap in r²SCAN is typically 20 to 30% too narrow, by our tests."], "caution": "Some of these results are doubtful; see the notes after them.", "values": {"host_band_gap_eV": 2.72, "stable_charges": [0, -1], "transition_levels": [{"charges": "0/-1", "above_valence_band_eV": 0.13, "below_conduction_band_eV": 2.59, "kind": "shallow acceptor"}]}, "structure": {"cell": {"a": 3.859, "c": 37.837}, "sites": [["Zn", "3a", 0, 0, 0], ["Zn", "3a", 0, 0, 0.2445], ["Zn", "3a", 0, 0, 0.4963], ["Zn", "3a", 0, 0, 0.748], ["Se", "3a", 0, 0, 0.3092], ["S", "3a", 0, 0, 0.0615], ["S", "3a", 0, 0, 0.558], ["S", "3a", 0, 0, 0.8097]], "relaxed_in": "r²SCAN", "starting_structure": "a calculated one from the Alexandria database"}, "ground_state": {"method": "r²SCAN", "program": "our DFT code", "energy_above_hull_meV_per_atom": 10, "magnetic_order": "none"}, "notes_on_the_results": {"notes": ["Charges from +1 to −1 were calculated, in a supercell of 56 atoms whose images lie 10.2 Å apart. There, at one mean-value k-point, away from Γ, VASP relaxed ten defect structures with PBEsol, and then, with r²SCAN, the best at each charge that the defect held. A relaxation stops, often at its first step in the second functional, once it is predicted to gain under 4 meV more in the first or 8 meV in the second, and that gain is counted. One that runs out of steps may have up to 50 meV left. The size correction (after Kumagai and Oba) uses a static permittivity of 8.8. Of three sites it is on the one that is lowest at a charge of −1, by 0.00 and 0.03 eV in PBEsol. Its other charges were started only there, and on another site its levels may differ.", "VASP then ran HSE06 on three of the defect's structures and on the perfect cell, with the atoms held. Those are the states that were stable in r²SCAN or might become so, and the hybrid hasn't tested any other charge. The valence-band top is the perfect cell's highest level, moved by r²SCAN's step from its k-point to the true top, and the gap of 2.7 eV is HSE06's by our DFT code.", "As the Fermi level rises through the gap, the defect's charge goes from 0 to −1. (0/−1) is shallow: no deeper state of its hole was found, and a hydrogen-like model with a calculated band mass of 0.75 free-electron masses binds it by roughly 0.13 eV. No positive state was found to be stable in the gap.", "Counting from the valence-band top, the study from r²SCAN's energies, in the same gap, has (0/−1) shallow, about 0.13 eV from the valence-band top by a hydrogen-like model.", "At a charge of −1, it has 4 Zn at 1.97 Å, where S had 4 Zn at 2.35 Å.", "These further numbers aren't settled. Another state at a charge of 0 isn't counted, since some of the charge is in a band. If it is counted, then by HSE06's own states, at 0 and −1, (0/−1) lies 0.20 eV above the valence-band top. The energy of so spread a hole depends on the cell. At its one k-point, the perfect crystal's highest filled level lies 0.18 eV below the valence-band top, and the hole gains up to 0.11 eV by exchange with itself.", "A shallow level's depth isn't the hybrid's own, since the model takes its mass and permittivity from the study in r²SCAN. HSE06 often makes so wide a gap too narrow, by a few tenths of an eV or, in the widest, by over 2 eV, so levels may lie further from one edge or both than is given, and one just inside the true gap may be missed."]}, "run_times": {"this_property": ["Our DFT code, r²SCAN single point (8 atoms, 100 k-points): 6 s on 4 vCPUs (AMD EPYC).", "Our DFT code, HSE06 single point (8 atoms, 100 k-points): 10 min on 16 vCPUs (AMD EPYC).", "Our DFT code, r²SCAN single point with band energies (8 atoms, 128 k-points, bands at 4 k-points): 7 s on 4 vCPUs (Intel Xeon 6975P-C).", "Our DFT code, r²SCAN DFPT Γ-point phonons, permittivity and Born charges with their ground state (8 atoms, 98 k-points, 392-point k-mesh for the density and further k-points of its own for the field's response): 34 s on 16 vCPUs (AMD EPYC).", "pydefect, finite-size charge corrections, 10 runs: 2 to 4 s each on 4 vCPUs, summing to 31 s.", "Its runs, timed or not, include those on the perfect crystal, and the semilocal search for the defect's structures."]}}